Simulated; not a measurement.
{"formula": "Tl2NiCl8", "space_group": "C2/m", "property": "magnetic ground state among collinear orders", "method": {"name": "r²SCAN+U+rVV10 (U = 2.4 eV on Ni)", "program": "dft", "known_error": "On oxides and halides with a U in our tests, it told rightly whether a magnet has a net moment or is an antiferromagnet in 158 of 184, missed measured ordered moments by 0.3 μB on average, and gave an order to 10 of 11 that really have none. Its competing phases and elements may have used any of our builds. Put on one zero, their energies agreed within 0.13 meV per atom in nine of ten, but about one magnetic run in fifty ended in another state."}, "notes": ["The moments are spins alone, and a site's is that within a sphere whose radius is about 0.4 of its atom's shortest bond.", "A label such as Cl3 counts that element's sites, in the structure's order.", "The values with spin–orbit coupling rest on a further run, with no atom moved and the spins started along c. All the others leave it out.", "In our tests on five chlorides and bromides, the gap in r²SCAN with a U was up to 1.5 eV too narrow."], "caution": "Some of these results are doubtful; see the notes after them.", "values": {"magnetic_order": "antiferromagnetic", "kind_of_order_is_decided_in_this_method": false, "net_moment_μB_per_formula_unit": 0.0, "site_moments_μB": {"Ni": [1.67, -1.67], "Cl3": [0.05, -0.05], "Cl1": [0.05, -0.05]}, "with_spin_orbit": {"sizes_of_spin_moments_μB": {"Ni": 1.67}}, "without_it_on_the_same_k_points": {"sizes_of_spin_moments_μB": {"Ni": 1.67}}, "list_of_orders": [{"order": "spins opposed in all of the Ni–Ni pairs at 6.17 Å and half at 7.03 Å", "energy_meV_per_magnetic_atom": -0.2}, {"order": "the ground state's order (spins opposed in all of the Ni–Ni pairs at 6.17 Å and all at 7.03 Å)", "energy_meV_per_magnetic_atom": -0.2}, {"order": "spins opposed in all of the Ni–Ni pairs at 6.17 Å and none at 7.03 Å", "energy_meV_per_magnetic_atom": -0.1}, {"order": "spins opposed in half of the Ni–Ni pairs at 6.17 Å and half at 7.03 Å", "energy_meV_per_magnetic_atom": -0.1}, {"order": "parallel spins", "energy_meV_per_magnetic_atom": 0}]}, "structure": {"cell": {"a": 11.724, "b": 7.765, "c": 6.172, "beta": 90.45}, "sites": [["Tl", "4g", 0, 0.2603, 0], ["Ni", "2c", 0, 0, 0.5], ["Cl", "4i", 0.1248, 0, 0.195], ["Cl", "4i", 0.37, 0, 0.8359], ["Cl", "8j", 0.1168, 0.2217, 0.6666]], "relaxed_in": "r²SCAN+U+rVV10 (U = 2.4 eV on Ni)", "starting_structure": "a guess, made by putting other elements into another crystal's structure, and relaxing or resizing it with learned potentials"}, "ground_state": {"method": "r²SCAN+U+rVV10", "program": "dft", "energy_above_hull_meV_per_atom": 15}, "notes_on_the_results": {"notes": ["By their coarse meshes of k-points, the list's energies can be several meV off.", "The lowest orders that were compared lie within 1 meV per magnetic atom of each other, so in this method the crystal would order only below about 10 K, if at all, unless other pairs of spins couple more strongly.", "The crystal's relaxation began in space group C2/c with 22 atoms in the primitive cell, and ended within 0.03 Å of the higher symmetry of space group C2/m.", "The magnetic order is undecided, since the lowest states are too close to rank with confidence. One of them has a net moment of 2.0 μB per formula unit, and the values are for another. Spins are opposed in all of the Ni–Ni pairs at 6.17 Å and in all at 7.03 Å. With its spins parallel, the net moment is 2.00 μB per formula unit, which counts the spin outside the spheres too.", "This is the lowest state found from 13 collinear starts. The list's distances and energies, per Ni, are from rougher runs with fewer k-points, on the structure relaxed from parallel spins. With the two compared states relaxed and with the full k-points, this state lies 0.2 meV per Ni below parallel spins. The list leaves out further states, from −0.1 up."]}}